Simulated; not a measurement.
{"formula": "Cs2SiH6", "space_group": "P-3m1", "property": "band gap", "method": {"name": "HSE06, without phonons or spin–orbit coupling, but for the values that name the coupling", "program": "dft", "known_error": "In our tests on 150 semiconductors to which it gave 1 to 4 eV, HSE06 missed the measured gap by 0.3 eV on average, and was up to about 1 eV too narrow in ionic ones."}, "values": {"band_gap_eV": 3.26, "gap_type": "indirect", "valence_top_at": "M", "conduction_bottom_at": "Γ", "least_direct_gap_eV": 3.36, "least_direct_gap_at": "Γ", "band_gap_with_spin_orbit_eV": 3.26}, "structure": {"cell": {"a": 5.831, "c": 4.907}, "sites": [["Cs", "2d", "1/3", "2/3", 0.2758], ["Si", "1a", 0, 0, 0], ["H", "6i", 0.1314, 0.8686, 0.8145]], "relaxed_in": "r²SCAN", "starting_structure": "a calculated one from the Alexandria database"}, "ground_state": {"method": "r²SCAN", "program": "dft", "energy_above_hull_meV_per_atom": 26, "band_gap_eV": 2.77, "magnetic_order": "none"}, "notes_on_the_results": {"notes": ["Spin–orbit coupling doesn't change the gap in r²SCAN on this structure, and so is taken not to change HSE06's.", "The remaining notes are on the crystal's structure and ground state.", "The crystal lies 26 meV per atom above another structure of this formula, one built by analogy with a form of Cs₂PtH₆, in space group Fm-3m."]}, "run_times": {"this_property": ["HSE06 single point with band energies (9 atoms, 80 k-points, bands at 4 k-points): 9 s on 16 vCPUs (Intel Xeon).", "r²SCAN+SOC single point with band energies (9 atoms, 80 k-points, with a search for the band edges over many further k-points): 4 s on 16 vCPUs (Intel Xeon).", "Together these used 3.5 vCPU-minutes.", "Of these, the runs added for a study of the band edges with spin–orbit coupling (methods run: r²SCAN+SOC) used 64 vCPU-seconds.", "A calculation may also rest on runs that weren't added for it."]}}